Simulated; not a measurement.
{"formula": "Ca3CeTh2As6", "space_group": "C2/m", "property": "Bader charges", "method": {"name": "r²SCAN+rVV10, with Bader's analysis of the density", "program": "our DFT code", "known_error": "In our tests on over 100 crystals, our DFT code's and VASP's mean charges of an element differed by 0.01 e in the median, and by about 0.3 e at most, in perchlorates, where our DFT code's match a calculation with all the electrons."}, "notes": ["A Bader charge is not an oxidation state: in a salt it's usually smaller, and in an alloy it also counts how the atoms share the space.", "Our own script averages the atoms' charges, and gives any maximum of the density on a bond between two like atoms of a non-metal or metalloid to those atoms.", "The values leave out spin–orbit coupling.", "The remaining notes are on the crystal's structure and ground state.", "r²SCAN leaves the 4f electron of trivalent Ce at the Fermi level, which can make an insulator a metal. A partly filled 4f shell has several states in r²SCAN, and a calculation can end in one that is up to 0.1 eV per atom above the lowest."], "caution": "The crystal's structure or ground state is in some doubt; see the notes after the results.", "values": {"mean_charges_e": {"Ca": 1.45, "Ce": 1.68, "Th": 2.01, "As": -1.67}, "mean_basin_volumes_Å3": {"Ca": 14.4, "Ce": 20.5, "Th": 22.9, "As": 35.6}}, "structure": {"cell": {"a": 7.384, "b": 12.787, "c": 7.273, "beta": 109.78}, "sites": [["Ca", "2a", 0, 0, 0], ["Ca", "4g", 0, 0.3331, 0], ["Ce", "2d", 0, 0.5, 0.5], ["Th", "4h", 0, 0.1667, 0.5], ["As", "4i", 0.2503, 0, 0.7392], ["As", "8j", 0.2446, 0.3353, 0.7398]], "relaxed_in": "r²SCAN+rVV10", "starting_structure": "a calculated one from the Alexandria database"}, "ground_state": {"method": "r²SCAN+rVV10", "program": "our DFT code", "energy_above_hull_meV_per_atom": 1, "magnetic_order": "none"}, "notes_on_the_results": {"notes": ["The remaining notes are on the crystal's structure and ground state.", "At its size, the gap in r²SCAN+rVV10 is typically 20 to 40% too narrow, by our tests, and can be under half the real one.", "Its Ce comes out tetravalent, with no moment, which is doubtful in a compound without N, O, F or Cl: in our tests Ce was trivalent in all 30 such compounds that had a gap and a measured structure, though most of their formulas ask for that. So the real crystal, if it exists, may have moments on Ce, and then a narrower gap or none, whatever the method's usual error."]}, "run_times": {"this_property": ["Our DFT code, r²SCAN+rVV10 single point with Bader charges (12 atoms, 5×5×5 k-mesh): 17 s on 16 vCPUs (Intel Xeon)."]}}